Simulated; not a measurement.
{"formula": "Sr4PtZn3", "space_group": "Pmm2", "property": "orbital make-up of the electronic states", "method": {"name": "r²SCAN, with Löwdin's projections of the states", "program": "our DFT code", "known_error": "In our tests on 61 crystals, our DFT code and VASP agreed within 0.05 eV on a centre and 1 point on a share nine times in ten, but another choice of orbitals often changes a share by 10 to 60% of itself, and typically moves a centre by 0.1 eV, or by 0.3 for an early metal's d and 0.7 for a metal's p."}, "notes": ["Our DFT code projects the states on free atoms' orbitals, made orthogonal by Löwdin's method, and our own script averages over energy, so counts and shares are approximate.", "A shell's centre is the mean energy of the middle 80% of its filled states, over all its element's atoms, and its marks are the means around their 10% and 90% points. Its count includes its share of the bonds, so a formally empty shell has one too.", "In our tests against measurement (in arXiv:1505.05245 and arXiv:2007.11150), r²SCAN put the d states of Zn and Cd 1.6 to 3.2 eV too high.", "Energies are from the Fermi level, and states are counted down to −12 eV, or −17 for Zn 3d. A shell may have gaps between its marks, so its centre is a mean and needn't be a level. Weight in a distant band can pull a mark far out, and the centre too.", "Densities of states are of both spins, and are converged to about 5%, except beside narrow peaks and in dips. Those at the Fermi level are averaged over about 0.1 eV, so beside a steep edge they take in its tail.", "The empty d shell of Sr is projected on for the shares, and not for the counts.", "The d shell of Sr is wide enough to take in part of the neighbours' states, so its weight at the Fermi level can be too high.", "These states are calculated without spin–orbit coupling, which would split Pt 5d."], "caution": "Some of these results are doubtful; see the notes after them.", "structure": {"cell": {"a": 4.541, "b": 4.494, "c": 11.712}, "sites": [["Sr", "1a", 0, 0, 0], ["Sr", "1b", 0, 0.5, 0.2994], ["Sr", "1c", 0.5, 0, 0.5258], ["Sr", "1d", 0.5, 0.5, 0.7964], ["Pt", "1a", 0, 0, 0.7134], ["Zn", "1b", 0, 0.5, 0.6057], ["Zn", "1c", 0.5, 0, 0.2103], ["Zn", "1d", 0.5, 0.5, 0.096]], "relaxed_in": "r²SCAN", "starting_structure": "a calculated one from the Alexandria database"}, "values": {"filled_shells": {"Pt 5d": {"electrons_per_atom": 9.5, "centre_eV": -2.98, "lower_mark_eV": -3.6, "upper_mark_eV": -2.3}, "Zn 3d": {"electrons_per_atom": 10.0, "centre_eV": -7.38, "lower_mark_eV": -7.6, "upper_mark_eV": -7.1}}, "states_at_the_fermi_level_per_eV_per_atom": 0.67, "mean_states_per_eV_per_atom_in_ranges_from_the_fermi_level": {"−1.5 to 0 eV": 0.46, "−0.3 to 0 eV": 0.58, "0 to 0.3 eV": 0.75, "0 to 1.5 eV": 0.88}, "shares_at_the_fermi_level_percent": {"Sr 4d": 56, "Pt 5d": 3, "the rest": 41}, "states_at_the_fermi_level_per_eV_per_atom_of_its_element": {"Sr 4d": 0.75, "Pt 5d": 0.14, "Zn 3d": 0.006}}, "ground_state": {"method": "r²SCAN", "program": "our DFT code", "energy_above_hull_meV_per_atom": 1, "magnetic_order": "none"}, "notes_on_the_results": {"notes": ["Within 1.5 eV of the Fermi level the density of states, per eV and atom and averaged over about 0.1 eV, is highest (1.06) at +1.30 eV. Within 1.5 eV of the Fermi level it is lowest (0.28) at the lower end of that range.", "The rest of the states lies in shells that aren't named, such as most elements' outer s, or in no orbital, as between the atoms. At the Fermi level it is so large that the named shells are a poor description. Most metals' empty p shells aren't projected on, so their neighbours' counts and shares take in part of that weight."]}, "run_times": {"this_property": ["Our DFT code, r²SCAN single point with density of states, 2 runs (8 atoms, 192 k-points, 1,350-point k-mesh for the density of states): 47 to 48 s each on 16 vCPUs (AMD EPYC).", "Of these, the runs added for the analysis of the shells (methods run: r²SCAN) used 13 vCPU-minutes.", "Of these, the runs added for the analysis of the Fermi level (methods run: r²SCAN) used 13 vCPU-minutes.", "A calculation may also rest on runs that weren't added for it."]}}